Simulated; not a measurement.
{"formula": "CoTa3S6", "space_group": "P6_322", "property": "band gap", "method": {"name": "HSE06, without phonons or spin–orbit coupling", "program": "dft", "known_error": "In our tests HSE06 left no gap in two magnets that are measured to have one of about 1 eV or more."}, "notes": ["The calculation keeps the crystal's symmetry, so it could miss a gap that needs orbitals or charges to order, or atoms to pair.", "The remaining notes are on the crystal's structure and ground state.", "Without a U, r²SCAN can turn an insulating sulfide or selenide with moments into a metal, as r²SCAN did GaV₄S₈ in our tests, though most such metals had no gap in HSE06 either.", "r²SCAN can give a metal moments that are too large, or that the real one lacks, and can choose the wrong order."], "caution": "The crystal's structure or ground state is in some doubt; see the notes after the results.", "structure": {"cell": {"a": 5.771, "c": 12.031}, "sites": [["Co", "2c", "1/3", "2/3", 0.25], ["Ta", "2a", 0, 0, 0], ["Ta", "4f", "1/3", "2/3", 0.5016], ["S", "12i", 0.0004, 0.3326, 0.1294]], "relaxed_in": "r²SCAN", "starting_structure": "a calculated one from the Materials Project"}, "values": {"band_gap_eV": 0.0}, "measured": ["Measured: band gap 0 eV (metallic, no gap)."], "ground_state": {"method": "r²SCAN", "program": "dft", "energy_above_hull_meV_per_atom": 0, "band_gap_eV": 0.0, "band_gap_with_spin_orbit_eV": 0.0, "magnetic_order": "antiferromagnetic", "kind_of_order_is_decided_in_this_method": false}, "notes_on_the_results": {"notes": ["The remaining notes are on the crystal's structure and ground state.", "The magnetic order is undecided, since the lowest states are too close to rank with confidence.", "In its magnetic order, a distortion shifts atoms by up to 0.01 Å, which is averaged out in the structure that is given."]}, "run_times": {"this_property": ["HSE06 single point with band energies, 2 runs (40 atoms, 16 k-points, bands at 7 k-points, spin-polarised): 3.2 to 3.5 min each on 32 vCPUs (AMD EPYC).", "PBEsol+U single point, 2 runs (40 atoms, 4 k-points, spin-polarised): 16 to 21 s each on 4 vCPUs.", "PBEsol+U search for the lowest filling of the orbitals (40 atoms, 4 k-points, spin-polarised, light settings): 24 min on 4 vCPUs (Intel Xeon Platinum 8259CL).", "Together these used 5.2 vCPU-hours."]}}